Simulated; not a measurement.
{"formula": "BaZn3Sn4O12", "space_group": "Im-3", "property": "self-trapping of a carrier as a small polaron", "of": {"carrier": "electron"}, "method": {"name": "r²SCAN supercell at one k-point, searched from several distortions in PBEsol, with the carrier's self-interaction avoided by taking its energy from an orbital of the distorted, neutral cell and its forces from a run with a twentieth of it", "program": "VASP 6.6.1, with our DFT code for the permittivities", "known_error": "In 34 cases in oxides and halides, of which only three were free holes, it agreed with measurement on whether a carrier traps itself."}, "notes": ["A starting distortion around a single atom was calculated for Sn, and for no other element.", "The values leave out spin–orbit coupling.", "The remaining notes are on the crystal's structure and ground state.", "The gap of an oxide of Zn, Cd, In or tetravalent Sn in r²SCAN is often half the real one."], "structure": {"cell": {"a": 7.794}, "sites": [["Ba", "2a", 0, 0, 0], ["Zn", "6b", 0, 0.5, 0.5], ["Sn", "8c", 0.25, 0.25, 0.25], ["O", "24g", 0, 0.1814, 0.3104]], "relaxed_in": "r²SCAN", "starting_structure": "a calculated one from the Alexandria database"}, "values": {"trapping_energy_eV": 0.0}, "ground_state": {"method": "r²SCAN", "program": "our DFT code", "energy_above_hull_meV_per_atom": 79, "magnetic_order": "none"}, "notes_on_the_results": {"notes": ["The supercell has 80 atoms, and its images lie 11.0 Å apart. In that cell, at one mean-value k-point, away from Γ, VASP relaxed two starting distortions with PBEsol, in which none bound the electron, and then the likeliest of them with r²SCAN. In r²SCAN, at that k-point, the undistorted cell's lowest empty orbital is 45% on O, 43% on Sn and 11% on Zn, counting only what lies within spheres about the atoms, which would miss much of it if it is s-like.", "No self-trapped electron was found. From the likeliest starting structure it spread too far to count as localised in both functionals, even when the forces that it exerts on the atoms were artificially increased. So the trapping energy is given as 0. A large polaron, wider than the cell, isn't ruled out."]}, "run_times": {"this_property": ["Our DFT code, r²SCAN single point (20 atoms, 32 k-points): 7 s on 4 vCPUs (Intel Xeon).", "Our DFT code, r²SCAN DFPT Γ-point phonons, permittivity and Born charges with their ground state (20 atoms, 4×4×4 k-mesh, further k-points of its own for the field's response): 71 s on 16 vCPUs (Intel Xeon).", "Our DFT code, r²SCAN DFPT Γ-point phonons with their ground state (20 atoms, 256 k-points): 1.7 min on 16 vCPUs (Intel Xeon).", "pydefect, finite-size charge corrections: 3 s on 4 vCPUs (AMD EPYC)."]}}